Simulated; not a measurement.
{"formula": "Ba4GaSbO8", "space_group": "Cmmm", "property": "lattice thermal conductivity", "of": {"temperature_K": 300}, "method": {"name": "the phonons' Boltzmann equation with three-phonon, four-phonon and isotope scattering, and wave-like tunnelling between branches, on forces from r²SCAN", "program": "The DFT code, phono3py 4.13 and FourPhonon 1.3, with our own scripts for the force constants", "known_error": "In our test of r²SCAN near 300 K on 44 crystals that are bonded in three dimensions, it lay typically 13% above single crystals' measured values and 50% above polycrystals', and one in ten was off by a factor of 2."}, "notes": ["The crystal is taken as perfectly ordered, and any mixing of its elements on one kind of site, as in a solid solution, would usually lower the conductivity, and greatly if their masses differ widely.", "The conductivity is a mean over directions, for the perfect lattice as it is at 0 K, whether or not that survives to this temperature.", "The force constants were fitted to the forces in 100 randomly displaced supercells, with Born charges found by perturbation theory with r²SCAN.", "The strongest bonds set the cubic forces' share, which says little of a loosely held atom.", "The carriers' medians are weighted by the heat that each mode carries, and that of the free path needn't be the product of the other two. These medians follow whichever modes still carry the heat, so more scattering can raise them.", "Branches are counted from the lowest at each wavevector.", "The phonons' mesh has 486 wavevectors, and a listed mode's share of the heat is that of all its equivalent wavevectors together. The modes nearest Γ also stand for the longer waves that the mesh misses, so their shares, and those of the lowest frequencies, depend on the mesh.", "Tunnelling between branches is in the conductivity, and is left out of the shares of the heat and of the medians.", "An element's sites are numbered in the order in which the structure lists them.", "Wavevectors q are in the reciprocal axes of the conventional cell. After ≡ comes the shortest equivalent one.", "The values leave out spin–orbit coupling.", "The remaining notes are on the crystal's structure and ground state.", "The gap in r²SCAN is typically 20 to 30% too narrow, by our tests."], "structure": {"cell": {"a": 5.8, "b": 13.136, "c": 5.794}, "sites": [["Ba", "4i", 0, 0.3535, 0], ["Ba", "4j", 0, 0.1435, 0.5], ["Ga", "2a", 0, 0, 0], ["Sb", "2c", 0.5, 0, 0.5], ["O", "4i", 0, 0.1468, 0], ["O", "4j", 0, 0.347, 0.5], ["O", "8o", 0.2566, 0, 0.2563]], "relaxed_in": "r²SCAN", "starting_structure": "a calculated one, made by putting other elements into a structure from the Materials Project or the Crystallography Open Database and relaxing it with the learned potential PET-OMat"}, "values": {"conductivity_W_per_m_K": 3.9, "conductivity_by_axis_W_per_m_K": {"a": 4.1, "b": 3.6, "c": 4.0}, "isotopically_pure_conductivity_W_per_m_K": 3.9, "conductivity_in_100_nm_grains_W_per_m_K": 2.7, "conductivity_by_axis_within_one_100_nm_grain_W_per_m_K": {"a": 2.9, "b": 2.1, "c": 2.9}, "frequency_below_which_heat_is_carried_in_100_nm_grains_cm-1": {"50%": 64, "90%": 319}, "percent_of_heat_by_the_lowest_three_branches_in_100_nm_grains": 60, "lattice_thermal_diffusivity_mm2_per_s": 1.8, "isochoric_heat_capacity_MJ_per_m3_K": 2.22, "heat_carriers": {"median_free_path_nm": 37, "median_speed_km_per_s": 2.5, "median_lifetime_ps": 12, "percent_of_heat_capacity_that_carries_half_the_heat": 0.63}, "frequency_below_which_heat_is_carried_cm-1": {"50%": 53, "90%": 255}, "percent_of_heat_by_frequency_cm-1": {"0 to 50": 48, "50 to 100": 30, "100 to 150": 7, "150 to 200": 2, "200 to 250": 3, "250 to 300": 3, "300 to 350": 1, "350 to 400": 2, "over 400": 5}, "percent_of_heat_by_branch": {"1": 25, "2": 25, "3": 24, "4": 1, "5": 2, "6": 1, "7 to 42": 23}, "modes_that_carry_the_most_heat": [{"branch": 2, "at": "q = (0, 1/3, 0)", "equivalent_wavevectors": 2, "frequency_cm-1": 21, "speed_km_per_s": 2.3, "lifetime_ps": 120, "percent_of_heat": 3.3}, {"branch": 3, "at": "q = (1/9, 1/3, 0)", "equivalent_wavevectors": 4, "frequency_cm-1": 53, "speed_km_per_s": 4.6, "lifetime_ps": 21, "percent_of_heat": 3.2}, {"branch": 1, "at": "q = (1/9, 0, 0)", "equivalent_wavevectors": 2, "frequency_cm-1": 16, "speed_km_per_s": 2.5, "lifetime_ps": 150, "percent_of_heat": 3.2}, {"branch": 1, "at": "q = (0, 1/3, 0)", "equivalent_wavevectors": 2, "frequency_cm-1": 20, "speed_km_per_s": 2.3, "lifetime_ps": 120, "percent_of_heat": 3.2}, {"branch": 3, "at": "q = (0, 1/3, 1/9)", "equivalent_wavevectors": 4, "frequency_cm-1": 53, "speed_km_per_s": 4.6, "lifetime_ps": 20, "percent_of_heat": 3.1}, {"branch": 3, "at": "q = (0, 1/3, 0)", "equivalent_wavevectors": 2, "frequency_cm-1": 45, "speed_km_per_s": 5.1, "lifetime_ps": 24, "percent_of_heat": 3.0}, {"branch": 3, "at": "q = (1/9, 1/3, 1/9)", "equivalent_wavevectors": 8, "frequency_cm-1": 60, "speed_km_per_s": 4.5, "lifetime_ps": 12, "percent_of_heat": 2.9}, {"branch": 1, "at": "q = (1/9, 0, 1/9)", "equivalent_wavevectors": 4, "frequency_cm-1": 23, "speed_km_per_s": 2.7, "lifetime_ps": 62, "percent_of_heat": 2.8}], "heat_capacity_weighted_anharmonic_linewidth_percent_of_frequency": 2.5, "cubic_forces_at_classical_thermal_displacements_percent_of_harmonic": 16, "four_phonon_percent_of_heat_carrying_phonons_scattering": 8, "tunnelling_percent_of_conductivity": 7}, "ground_state": {"method": "r²SCAN", "program": "dft", "energy_above_hull_meV_per_atom": 0, "magnetic_order": "none"}, "notes_on_the_results": {"notes": ["The conductivity would be 8% higher without four-phonon scattering, and unchanged in the relaxation-time approximation.", "Our own correction for the longest sound waves, which phono3py's mesh samples poorly, gives 16% of the conductivity.", "The grains' walls are taken to scatter every phonon. The conductivity in grains includes 0.28 W/(m K) of tunnelling, which was calculated again with the walls' scattering added to the modes' widths. The values by axis within one grain include tunnelling.", "Tunnelling isn't calculated again for the mean values without four-phonon scattering and with one isotope of each element, but is held at 0.28 W/(m K).", "By the fitted force constants, the lowest optical mode at Γ is 82 cm⁻¹, moving the atoms mostly along a, with 81% of its kinetic energy on Ba (52% on Ba1 and 29% on Ba2); and the lowest mode of the waves that double the cell, at the zone-boundary point q = (1, 0, 0) ≡ (0, 1, 0), is 47 cm⁻¹, with 58% of its kinetic energy on Ba (31% on Ba2 and 27% on Ba1), 17% on Sb and 16% on O. A mode can be low because its atoms are heavy, so these shares needn't show which atom is held most loosely.", "A separate calculation of its harmonic spectrum, by frozen waves, found no imaginary mode at its own wavevectors."]}, "run_times": {"this_property": ["Drawing of randomly displaced supercells: 2 s on 4 vCPUs (Intel Xeon).", "r²SCAN single point, 74 runs: from 6 s (70 atoms, 4 k-points) to 17 s (70 atoms, 6 k-points) on 16 vCPUs (AMD EPYC), summing to 13 min.", "r²SCAN single point, 30 runs: from 9 s (42 atoms, 6 k-points) to 26 s (70 atoms, 3 k-points) on 4 vCPUs (AMD EPYC), summing to 8.6 min.", "r²SCAN DFPT permittivity and Born charges with their ground state (14 atoms, 48 k-points, further k-points of its own for the field's response): 14 s on 16 vCPUs (AMD EPYC).", "phono3py and FourPhonon, phonon Boltzmann transport with three-phonon scattering and randomly sampled four-phonon processes, after a fit of force constants to given forces (14 atoms, 486 three-phonon q-points): 4.8 min on 16 vCPUs (AMD EPYC).", "Together these used 5.4 vCPU-hours."]}}